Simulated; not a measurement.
{"material": "amorphous Sn₅₈Ga₃₀W₁₂ oxide", "nominal_atomic_percent": {"Ga": 10.1, "O": 66.33, "Sn": 19.53, "W": 4.04}, "how_its_cells_were_made": "The learned potential PET-MAD-S 1.6 cooled 6 melts of about 99 atoms (starting temperature 3300 to 3700 K) at 74 to 82 K/ps, with its pressure corrected to DFT's, to 45% of their starting temperature, and then to 300 K in a few ps. VASP, in r²SCAN+rVV10 without spin, then relaxed each glass's atoms and volume at 0 K. Springs kept the hot anions from pairing. So fast a quench leaves more disorder than a real glass has, and the composition may really crystallise or unmix.", "cell": "Number 2 of 6. One cell's values scatter about the glass's.", "atoms_in_the_cell": {"Ga": 10, "O": 67, "Sn": 20, "W": 4}, "structure": {"method": "A learned potential's quench, last relaxed in r²SCAN+rVV10 by our DFT code.", "cubic_cell_side_angstrom": 10.988, "positions_angstrom": {"Ga": [[8.43, 10.99, 7.17], [9.11, 6.31, 5.06], [7.07, 9.04, 3.2], [7.89, 3.53, 5.76], [0.74, 7.21, 7.27], [2.74, 1.85, 10.39], [3.94, 8.0, 8.0], [1.89, 9.87, 8.84], [4.73, 2.47, 4.6], [2.9, 2.52, 6.96]], "O": [[9.42, 2.05, 10.91], [4.34, 5.0, 10.98], [0.76, 10.5, 7.4], [4.17, 10.53, 5.88], [5.85, 6.29, 1.55], [3.13, 2.07, 5.23], [10.45, 3.07, 8.8], [4.42, 6.81, 6.6], [3.57, 4.32, 6.78], [10.47, 8.73, 2.76], [2.91, 10.69, 3.12], [5.75, 8.72, 7.56], [7.07, 2.17, 9.68], [1.02, 2.58, 6.84], [7.92, 3.41, 7.62], [2.02, 8.06, 2.02], [1.45, 5.55, 7.99], [7.75, 6.72, 6.66], [9.3, 0.25, 8.83], [3.24, 10.82, 0.32], [5.35, 9.7, 2.44], [5.57, 6.46, 4.34], [7.84, 4.96, 4.62], [7.42, 4.47, 10.88], [8.25, 7.64, 4.03], [6.19, 10.63, 9.75], [8.2, 2.1, 4.58], [6.51, 3.25, 2.12], [2.07, 5.93, 4.53], [8.88, 9.43, 6.36], [1.41, 2.56, 0.51], [10.85, 0.15, 4.2], [0.3, 2.87, 3.1], [9.89, 3.71, 5.72], [1.61, 0.74, 9.36], [8.26, 8.68, 9.57], [2.58, 3.13, 8.99], [3.74, 9.75, 8.83], [4.36, 1.52, 7.87], [4.65, 4.18, 3.79], [9.4, 5.34, 8.81], [10.41, 7.88, 8.44], [0.69, 8.3, 5.46], [8.26, 5.64, 2.15], [6.08, 9.23, 4.75], [4.47, 1.94, 0.08], [7.86, 8.3, 1.69], [3.49, 8.44, 4.34], [6.63, 6.66, 9.71], [6.81, 0.63, 1.08], [10.32, 4.24, 0.93], [8.08, 10.58, 3.34], [10.43, 6.14, 6.36], [10.03, 7.21, 0.53], [4.87, 8.41, 0.13], [2.12, 8.25, 7.81], [6.0, 3.13, 5.87], [9.27, 10.24, 0.44], [3.91, 6.72, 9.35], [9.86, 1.02, 6.43], [5.47, 1.02, 3.76], [9.3, 1.61, 2.35], [6.78, 0.68, 7.18], [5.31, 4.03, 8.93], [1.06, 9.27, 10.46], [0.5, 0.32, 1.53], [10.42, 6.36, 3.5]], "Sn": [[6.08, 2.6, 7.81], [8.68, 3.63, 9.66], [10.69, 9.97, 5.8], [0.09, 1.29, 8.16], [8.45, 7.05, 8.49], [9.85, 10.59, 2.39], [7.24, 1.45, 2.9], [1.88, 9.92, 1.4], [10.92, 4.38, 7.34], [1.17, 7.47, 3.69], [8.02, 0.49, 10.42], [5.75, 3.42, 0.0], [10.12, 8.8, 10.25], [10.25, 2.08, 4.61], [3.42, 4.88, 8.76], [6.17, 7.62, 5.89], [3.86, 5.5, 5.13], [6.46, 5.07, 3.09], [5.17, 10.49, 0.51], [5.15, 10.64, 7.77]], "W": [[5.3, 6.7, 10.87], [9.19, 7.14, 2.15], [4.24, 10.0, 4.14], [10.78, 2.63, 1.31]]}}, "density": {"method": "The volume that VASP's r²SCAN+rVV10 gave after the learned potential's quench.", "known_error": "It was 4% from the measured density (root mean square) in 45 oxide glasses and dense films.", "g_per_cm3": 6.11}, "thermal_conductivity": {"method": "Calculated by the harmonic theory of Allen and Feldman, in r²SCAN+rVV10 without spin, by our plane-wave PAW DFT code. That relaxed the cell's atoms again at its volume, to 0.003 eV/Å, and found its force constants by perturbation theory, at 500 eV and Γ. They were interpolated to 4×4×4 wavevectors, with the long-ranged forces of the Born charges. A mode's diffusivity sums its couplings to the others by the heat flux, and we gave that sum's delta function a Gaussian's standard deviation of 1.1 meV, which is four spacings of the lower half of the modes. The modes have Bose–Einstein statistics, and the structure is frozen at every temperature. Anharmonicity, the long free paths of sound waves, any electrons' heat and a film's interfaces are left out.", "known_error": "It usually reads low, and it failed its check on films. For about 55 bulk oxide glasses at room temperature, it gave a median 0.8 of the measured value, and 0.65 to 1.1 for eight in ten. About a quarter of those were measured as diffusivities, which we multiplied by our own heat capacities. For 19 oxide and nitride films the median was 0.8 too, but that range was 0.5 to 1.6, and it predicted the changes between one laboratory's films no better than assuming none. In–Zn and In–Ga–Zn oxides read 0.45 to 0.75, and no oxide of Hf or Zr could be checked. Other temperatures are nearly unchecked, and the cold values can be much lower still, as Si₃N₄'s was at 100 K.", "at_300_k_w_per_m_k": 0.673, "along_x_y_and_z_at_300_k_w_per_m_k": [0.684, 0.642, 0.692], "by_temperature_w_per_m_k": {"100 K": 0.361, "150 K": 0.483, "200 K": 0.568, "250 K": 0.629, "300 K": 0.673, "400 K": 0.728, "500 K": 0.759, "600 K": 0.778}}, "dielectric_response": {"method": "Perturbation theory in r²SCAN+rVV10 by our DFT code, on a shifted 2×2×2 mesh, with the ions' part from the harmonic modes at Γ. One soft mode can dominate that part in a cell.", "known_error": "These weren't themselves checked against measurements. In 356 oxide cells both constants were a median 2% above those of a method in VASP, whose static constant erred by about 25% against measured oxides. That one was 1.6 to 1.8 times too high for five of nine films with much La or Zr, and only 0.4 to 0.6 of the four highest measured constants, those of Nb₂O₅, SrTa₂O₆, LaLuO₃ and a bismuth borate.", "electronic_dielectric_constant": 3.93, "static_dielectric_constant": 13.7, "mean_born_charges_e": {"Ga": 3.08, "O": -2.0, "Sn": 4.1, "W": 5.32}}, "run_times": ["r²SCAN+rVV10 relaxation, perturbation theory with a field and Allen–Feldman sums in our DFT code (101 atoms): 616 s on 16 vCPUs (AMD EPYC)."]}